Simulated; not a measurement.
{"formula": "Nb4GaC2", "space_group": "Cmcm", "property": "optical response and colour of a metal", "method": {"name": "r²SCAN", "program": "dft", "known_error": "In our tests on 21 metals, its reflectance near 633 nm missed the measured one by 4 percentage points in the median, but by 19 to 28 in copper, TiN and AuAl₂, and in an earlier test by 38 in VN."}, "notes": ["The spectrum is that of independent particles, without local fields or spin–orbit coupling. The free electrons' damping isn't calculated, but taken as 0.1 eV. The transitions between bands are smeared by 0.1 eV, and their lifetimes, which would smooth peaks and dips, are left out.", "A reflectance is a flat surface's at normal incidence, and the colour is that of its mirror reflection in daylight. They and ε are means over polarisations. The film is free-standing and has that mean ε, and the sunlight is AM1.5G. The sphere is far smaller than the wavelength, and a value for a range is a mean over photon energy.", "The lowest plasmon is taken as the first energy at which ε₁ rises through zero with an ε₂ under 2, or under 5 if that zero is sharp. The strongest peak of energy loss can lie far higher. Over 8 eV ε₁ often grazes zero, so the plasmon can be many eV wide, and another zero could have counted. Its energy hasn't been tested against measurement."], "values": {"unscreened_plasma_energy_of_free_electrons_eV": 3.28, "least_unscreened_plasma_energy_over_polarisations_eV": 2.55, "polarisation_of_plasmon_and_onset": "along a", "lowest_plasmon_eV": 21.37, "interband_onset_eV": null, "reflectance_percent": {"450 nm": 47, "550 nm": 51, "633 nm": 55, "650 nm": 56}, "permittivity_at_633_nm": {"ε1": 0.63, "ε2": 22}, "interband_ε2": {"0.5 eV": 62, "0.75 eV": 40, "1 eV": 38, "1.25 eV": 27, "1.5 eV": 28, "2 eV": 21, "3 eV": 15, "5 eV": 11}, "colour_CIELAB": {"L*": 77, "a*": 1, "b*": 4, "C*": 4}, "sunlight_absorbed_by_an_opaque_piece_percent": 44, "daylight_through_a_10_nm_film_percent": 23, "width_of_hyperbolic_range_eV": 0.0, "absorption_of_a_small_sphere_in_water_um2_per_um3": {"400 to 700 nm": 13, "700 to 1350 nm": 4.5}, "mean_interband_ε2_from_800_to_2500_nm": 36}, "structure": {"cell": {"a": 3.301, "b": 10.566, "c": 11.196}, "sites": [["Nb", "4a", 0, 0, 0], ["Nb", "4c", 0, 0.4182, 0.25], ["Nb", "8f", 0, 0.2628, 0.6077], ["Ga", "4c", 0, 0.1067, 0.25], ["C", "8f", 0, 0.3638, 0.0615]], "relaxed_in": "r²SCAN", "starting_structure": "a calculated one from the Alexandria database"}, "ground_state": {"method": "r²SCAN", "program": "dft", "energy_above_hull_meV_per_atom": 26, "magnetic_order": "none"}, "notes_on_the_results": {"notes": ["The free electrons' plasma energy is 3.28 eV (3.9 along a, 2.5 along b and 3.3 along c). The plasmon is given for light polarised along a, where the crystal conducts best. That polarisation's ε₁ first rises through zero at 1.27 eV, but with an ε₂ of 24 that is too damped to count as a plasmon. The lowest zero that is sharp, or has little loss, is the plasmon at 21.37 eV.", "For light polarised along a, the ε₂ of the transitions between bands is already over 1 at 0.3 eV, the lowest energy that is looked at, so no onset is given. A clear window, in which it stays under 1 just above the plasmon, is looked for only where the plasmon lies under 5 eV.", "At 633 nm, depending on the polarisation, it reflects 53% along a, 55% along b and 57% along c, a contrast of 4 points.", "The absorption of a small sphere of it in water has no strong, clear peak between 0.5 and 5 eV, but rises to 43 μm² per μm³ by 5 eV. The sphere's plasmon needs ε₁ near −3.5 and a small ε₂.", "From 4.94 eV to 6.47 eV, ε₁ is negative for one polarisation and positive for another, and that is the widest of several such stretches. But to count as hyperbolic it has to be larger in size than ε₂ in both, and no such range is 0.05 eV wide. Within that stretch it comes nearest at 5.56 eV, where ε is −1.4 + 11i along a, −0.70 + 11i along b and 1.2 + 10i along c."]}, "run_times": {"this_property": ["r²SCAN single point with independent-particle optics (14 atoms, 324 k-points, 101 empty bands): 21 min on 4 vCPUs (AMD EPYC)."]}}